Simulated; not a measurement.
{"formula": "ZnBeTe2", "space_group": "Pmn2_1", "property": "band gap under pressure", "method": {"name": "r²SCAN+rVV10, from cells of slightly less and more volume with the shape and atoms relaxed, at 0 K", "program": "dft", "known_error": "In our tests of r²SCAN on nine mostly stiff crystals without moments, the gap's dE/d ln V was on average 1.0 eV from the measured one and its dE/dP 7 meV per GPa, though a soft crystal's error per GPa can be many times that."}, "notes": ["The slopes leave out spin–orbit coupling, which can change them.", "The remaining notes are on the crystal's structure and ground state.", "The gap in r²SCAN+rVV10 is typically 20 to 30% too narrow, by our tests.", "With spin–orbit coupling a gap in r²SCAN+rVV10 is usually too narrow, so it needn't be nearer the real one than the gap without."], "caution": "Some of these results are doubtful; see the notes after them.", "values": {"gap_slope_with_pressure_meV_per_GPa": -36.8, "gap_slope_with_log_volume_eV": 2.05, "least_direct_gap_slope_with_log_volume_eV": -0.26, "hydrostatic_bulk_modulus_GPa": 55.8}, "structure": {"cell": {"a": 4.121, "b": 7.19, "c": 6.796}, "sites": [["Zn", "2a", 0, 0.0901, 0], ["Be", "2a", 0, 0.4222, 0.4972], ["Te", "2a", 0, 0.1013, 0.3837], ["Te", "2a", 0, 0.4316, 0.8623]], "relaxed_in": "r²SCAN+rVV10", "starting_structure": "a calculated one from the Alexandria database"}, "ground_state": {"method": "r²SCAN+rVV10", "program": "dft", "energy_above_hull_meV_per_atom": 24, "band_gap_eV": 2.11, "band_gap_with_spin_orbit_eV": 1.86, "magnetic_order": "none"}, "notes_on_the_results": {"notes": ["With 2% less and more volume (steps of 0.02 in ln V), and the shape and atoms relaxed, the pressure changes by +1.16 and −1.07 GPa, which is a bulk modulus of 55.8 GPa. Each 1% of volume changes a by 0.36%, b by 0.32% and c by 0.32%.", "The r²SCAN+rVV10 gap changes by −43 meV when squeezed and by +40 meV when stretched, so dE/d ln V is 2.05 eV and dE/dP is −36.8 meV per GPa.", "The least direct gap changes by +2 meV when squeezed and by −9 meV when stretched, so its dE/d ln V is −0.26 eV and its dE/dP is 4.7 meV per GPa. The two sides differ, so that slope is rough.", "A slope of under 1 eV in the volume is within the method's error, so even its sign is unsure."]}, "run_times": {"this_property": ["r²SCAN+rVV10 relaxation in a fixed cell, 6 runs (8 atoms, 180 k-points): from 8 s (1 step) to 22 s (4 steps) on 16 vCPUs (AMD EPYC), summing to 89 s.", "r²SCAN+rVV10 single point with band energies, 3 runs (8 atoms, bands at 55 k-points): from 23 s (48 k-points) to 30 s (54 k-points) on 4 vCPUs (AMD EPYC), summing to 77 s.", "Together these used 29 vCPU-minutes."]}}